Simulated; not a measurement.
{"formula": "HfTiSe4", "space_group": "C2/m", "property": "band gap", "method": {"name": "HSE06, without phonons or spin–orbit coupling, but for the values that name the coupling", "program": "dft", "known_error": "In our tests on 27 semiconductors to which it gave under 1 eV, HSE06 missed the measured gap by 0.2 eV on average."}, "notes": ["The change that spin–orbit coupling makes to the gap is from HSE06 made self-consistent with it.", "The gap with the coupling is the one to compare with measurement.", "In our tests on 16 gaps under 4 eV, HSE06 with the coupling was 0.2 eV narrower than measured on average, and it can be 1 eV narrower in an ionic crystal."], "structure": {"cell": {"a": 13.824, "b": 3.657, "c": 6.335, "beta": 117.37}, "sites": [["Hf", "2a", 0, 0, 0], ["Ti", "2d", 0, 0.5, 0.5], ["Se", "4i", 0.1238, 0, 0.4668], ["Se", "4i", 0.3734, 0, 0.0491]], "relaxed_in": "r²SCAN+rVV10", "starting_structure": "a calculated one from the Alexandria database"}, "values": {"band_gap_eV": 0.46, "gap_type": "direct", "valence_top_at": "Γ", "conduction_bottom_at": "Γ", "least_direct_gap_eV": 0.46, "band_gap_with_spin_orbit_eV": 0.27, "least_direct_gap_with_spin_orbit_eV": 0.27}, "ground_state": {"method": "r²SCAN+rVV10", "program": "dft", "energy_above_hull_meV_per_atom": 16, "band_gap_eV": 0.05, "band_gap_with_spin_orbit_eV": 0.0, "magnetic_order": "none"}, "notes_on_the_results": {"notes": ["The remaining notes are on the crystal's structure and ground state.", "Spin–orbit coupling takes the ground state's density of states at the Fermi level from 0.00 to 0.05 per eV per atom."]}, "run_times": {"this_property": ["HSE06 single point with band energies, 4 runs (6 atoms): from 22 s (108 k-points, bands at 3 k-points) to 25 s (135 k-points, bands at 4 k-points) on 16 vCPUs (AMD EPYC), summing to 93 s.", "HSE06 single point, 2 runs (6 atoms): 15 s (135 k-points) and 18 s (108 k-points) on 16 vCPUs (AMD EPYC).", "HSE06+SOC single point with band energies, 3 runs (6 atoms, 108 k-points): from 3.0 min to 3.2 min (both of those: bands at 5 k-points) on 16 vCPUs (AMD EPYC), summing to 9.3 min.", "Together these used 3.0 vCPU-hours."]}}